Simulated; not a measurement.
{"formula": "Ta2W2O11", "space_group": "C2", "property": "refractive index and optical absorption", "method": {"name": "r²SCAN by independent particles, moved to HSE06's gap, without excitons, local fields, phonons or spin–orbit coupling", "program": "dft", "known_error": "In our tests on 54 crystals with direct gaps over 1.2 eV, it missed the refractive index measured below the gap by 3% on average, while Abbe numbers were about a quarter too high, and absorption near the edge was often only half the measured."}, "notes": ["If p, d or f levels of W form a band edge, spin–orbit coupling mixes them, which can brighten a weak or forbidden transition, though not one that parity forbids, and can shrink the spread between polarisations.", "The onsets share the error of HSE06's gap. In our tests on 25 oxides of early transition metals to which it gave 2 to 4 eV, HSE06 missed the measured gap, mostly an edge of absorption, by 0.4 eV on average, and was usually too wide.", "Coordinates of k are in the reciprocal axes of the conventional cell.", "The remaining notes are on the crystal's structure and ground state.", "The gap in r²SCAN is typically 20 to 30% too narrow, by our tests.", "With spin–orbit coupling a gap in r²SCAN is usually too narrow, so it needn't be nearer the real one than the gap without."], "caution": "Some of these results are doubtful; see the notes after them.", "structure": {"cell": {"a": 12.588, "b": 7.232, "c": 13.861, "beta": 114.86}, "sites": [["Ta", "4c", 0.2332, 0, 0.2717], ["Ta", "4c", 0.2492, 0.3315, 0.9613], ["W", "2a", 0, 0.1079, 0], ["W", "2b", 0, 0.5818, 0.5], ["W", "4c", 0.2296, 0.2729, 0.4878], ["O", "4c", 0.0904, 0.3635, 0.4727], ["O", "4c", 0.095, 0.2693, 0.9717], ["O", "4c", 0.0976, 0.7361, 0.4765], ["O", "4c", 0.0937, 0.9031, 0.98], ["O", "4c", 0.1058, 0.0885, 0.1491], ["O", "4c", 0.1054, 0.5605, 0.646], ["O", "4c", 0.1995, 0.8343, 0.3528], ["O", "4c", 0.2021, 0.2155, 0.3522], ["O", "4c", 0.2136, 0.5807, 0.9925], ["O", "4c", 0.2201, 0.3408, 0.8185], ["O", "4c", 0.222, 0.0346, 0.5246]], "relaxed_in": "r²SCAN", "starting_structure": "a calculated one from the Alexandria database"}, "values": {"refractive_index_at_long_wavelengths": 1.91, "electronic_permittivity": 3.66, "refractive_index_at_589_nm": 1.97, "refractive_index_at_589_nm_by_polarisation": {"nearly perpendicular to the ab plane": 1.95, "along b": 1.96, "at 8° from a": 2.01}, "birefringence_at_long_wavelengths": 0.051, "birefringence_at_589_nm": 0.058, "abbe_number": 20, "onset_of_direct_absorption_at_1_per_μm_eV": 4.45, "onset_above_band_gap_eV": 0.9, "onset_of_direct_absorption_at_10_per_μm_eV": 4.94, "direct_absorption_at_589_nm_per_μm": 0, "efficiency_of_an_ideal_solar_cell_0.5_μm_thick_by_direct_absorption_percent": 0.0}, "ground_state": {"method": "r²SCAN", "program": "dft", "energy_above_hull_meV_per_atom": 111, "magnetic_order": "none"}, "notes_on_the_results": {"notes": ["Every transition is moved up by 1.01 eV, which makes the least direct gap 3.65 eV, as in HSE06. The band gap in HSE06 is 3.55 eV, and without phonons nothing is absorbed between the two.", "The transition across r²SCAN's least direct gap, at the zone-boundary point k = (1, 0, 0), is forbidden or nearly so: its Kane energy 2|p|²/m is under 0.01 eV. The first transition at that point whose mean Kane energy is 1 eV or more lies 1.46 eV higher.", "Direct absorption that is under 1 per μm, but can still matter in a thick piece, begins at the least direct gap of 3.65 eV.", "Some polarisation reaches 1 per μm at 4.18 eV, and at 4.52 eV all of them do, a spread of 0.34 eV. The first polarisation lies nearly perpendicular to the bc plane and the last along b, 90° apart. In between, the strongest absorption falls back to 0.95 per μm, at 4.38 eV.", "Up to 11 eV, the mean ε₂, smoothed by 0.1 eV, has a peak of 7.7 at 5.5 eV.", "Spin–orbit coupling, which is left out, narrows the least direct gap by 0.06 eV, and may move the onsets by as much.", "The remaining notes are on the crystal's structure and ground state.", "Another structure of this formula, one from OQMD in space group R-3m, lies 77 meV per atom below the crystal."]}, "run_times": {"this_property": ["HSE06 single point with band energies (30 atoms, 15 k-points, bands at 5 k-points): 44 s on 16 vCPUs (AMD EPYC).", "r²SCAN single point with independent-particle optics (30 atoms, 32 k-points, 8-point k-mesh for the optics, 271 bands, k·p interpolation between the k-points): 45 s on 16 vCPUs (AMD EPYC).", "r²SCAN single point with independent-particle optics (30 atoms, 32 k-points, 1 k-point for the optics, 93 empty bands): 27 s on 16 vCPUs (AMD EPYC).", "Together these used 31 vCPU-minutes."]}}